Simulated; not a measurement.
{"formula": "Gd2PCl2", "space_group": "P-3m1", "property": "orbital make-up of the electronic states", "method": {"name": "r²SCAN+rVV10, with Löwdin's projections of the states", "program": "our DFT code", "known_error": "In our tests on 61 crystals, our DFT code and VASP agreed within 0.05 eV on a centre and 1 point on a share nine times in ten, but another choice of orbitals often changes a share by 10 to 60% of itself, and typically moves a centre by 0.1 eV, or by 0.3 for an early metal's d and 0.7 for a metal's p."}, "notes": ["Our DFT code projects the states on free atoms' orbitals, made orthogonal by Löwdin's method, and our own script averages over energy, so counts and shares are approximate.", "A shell's centre is the mean energy of the middle 80% of its filled states, over all its element's atoms, and its marks are the means around their 10% and 90% points. Its count includes its share of the bonds, so a formally empty shell has one too.", "r²SCAN puts Gd's filled 4f states about 3 eV too high, and its empty ones too low.", "Energies are from the Fermi level, and states are counted down to −12 eV, or −17 for Gd 5d, P 3p and Cl 3p. A shell may have gaps between its marks, so its centre is a mean and needn't be a level. Weight in a distant band can pull a mark far out, and the centre too.", "Densities of states are of both spins, and are converged to about 5%, except beside narrow peaks and in dips. Those at the Fermi level are averaged over about 0.1 eV, so beside a steep edge they take in its tail.", "The rest of the states lies in shells that aren't named, such as most elements' outer s, or in no orbital, as between the atoms. Most metals' empty p shells aren't projected on, so their neighbours' counts and shares take in part of that weight.", "The d shell of Gd is wide enough to take in part of the neighbours' states, so its weight in the filled states and at the Fermi level can be too high.", "These states are calculated without spin–orbit coupling, which would split Gd 4f.", "The remaining notes are on the crystal's structure and ground state.", "Without a U, r²SCAN+rVV10 can turn an insulating oxide or halide with moments into a metal."], "caution": "The crystal's structure or ground state is in some doubt; see the notes after the results.", "values": {"filled_shells": {"Gd 5d": {"electrons_per_atom": 1.9, "centre_eV": -3.72, "lower_mark_eV": null, "upper_mark_eV": -0.4}, "Gd 4f": {"electrons_per_atom": 7.1, "centre_eV": -5.92, "lower_mark_eV": -6.1, "upper_mark_eV": -5.7}, "P 3p": {"electrons_per_atom": 3.8, "centre_eV": -3.24, "lower_mark_eV": -4.5, "upper_mark_eV": -2.6}, "Cl 3p": {"electrons_per_atom": 5.4, "centre_eV": -5.62, "lower_mark_eV": -6.3, "upper_mark_eV": -4.8}}, "states_at_the_fermi_level_per_eV_per_atom": 0.31, "mean_states_per_eV_per_atom_in_ranges_from_the_fermi_level": {"−1.5 to 0 eV": 0.13, "−0.3 to 0 eV": 0.28, "0 to 0.3 eV": 0.36, "0 to 1.5 eV": 2.02}, "shares_at_the_fermi_level_percent": {"Gd 5d": 75, "Gd 4f": 12, "Cl 3p": 5, "P 3p": 4, "the rest": 5}, "states_at_the_fermi_level_per_eV_per_atom_of_its_element": {"Gd 5d": 0.59, "Gd 4f": 0.092, "P 3p": 0.055, "Cl 3p": 0.042}}, "structure": {"cell": {"a": 3.978, "c": 9.257}, "sites": [["Gd", "2d", "1/3", "2/3", 0.169], ["P", "1a", 0, 0, 0], ["Cl", "2d", "1/3", "2/3", 0.6547]], "relaxed_in": "r²SCAN+rVV10", "starting_structure": "a calculated one from the Alexandria database"}, "ground_state": {"method": "r²SCAN+rVV10", "program": "our DFT code", "energy_above_hull_meV_per_atom": 0, "magnetic_order": "antiferromagnetic"}, "notes_on_the_results": {"notes": ["Part of Gd 5d lies far down, among the s bands, which pull its lower mark down to −8.3 eV, so that isn't given as a value.", "Within 1.5 eV of the Fermi level the density of states, per eV and atom and averaged over about 0.1 eV, is highest (9.69) at +1.20 eV. It stays above half of that from +1.07 to +1.33 eV. Unaveraged, it is under 0.002, as in a gap or a very light band, from about −2.32 to −0.97 eV.", "The remaining notes are on the crystal's structure and ground state.", "r²SCAN+rVV10 can choose the wrong magnetic order in a metal."]}, "run_times": {"this_property": ["Our DFT code, r²SCAN+rVV10 single point with density of states (10 atoms, 486 k-points, 2,890-point k-mesh for the density of states, spin-polarised): 2.1 min on 16 vCPUs (Intel Xeon)."]}}